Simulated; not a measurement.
{"material": "amorphous B₆₈Na₁₇P₁₅ oxide", "nominal_atomic_percent": {"B": 27.42, "Na": 6.85, "O": 59.68, "P": 6.05}, "how_its_cells_were_made": "The learned potential PET-MAD-S 1.6 cooled 6 melts of about 99 atoms (starting temperature 2700 to 3400 K) at 75 to 93 K/ps, with its pressure corrected to DFT's, to 45% of their starting temperature, and then to 300 K in a few ps. VASP, in r²SCAN+rVV10 without spin, then relaxed each glass's atoms and volume at 0 K. Springs kept the hot anions from pairing. So fast a quench leaves more disorder than a real glass has, and the composition may really crystallise or unmix.", "cell": "Number 2 of 6. One cell's values scatter about the glass's.", "atoms_in_the_cell": {"B": 27, "Na": 7, "O": 59, "P": 6}, "structure": {"method": "A learned potential's quench, last relaxed in r²SCAN+rVV10 by our DFT code.", "cubic_cell_side_angstrom": 10.605, "positions_angstrom": {"B": [[10.58, 1.19, 9.91], [10.54, 4.69, 6.72], [1.83, 0.88, 0.99], [9.79, 0.07, 7.72], [5.02, 7.79, 3.27], [4.99, 10.47, 9.0], [9.57, 6.62, 5.44], [9.18, 1.02, 3.18], [6.32, 7.47, 1.31], [1.53, 0.71, 6.7], [4.96, 8.16, 9.55], [5.38, 2.3, 3.03], [8.82, 7.11, 1.06], [4.13, 0.89, 6.91], [6.4, 8.01, 7.57], [4.17, 0.73, 1.79], [5.34, 7.77, 5.49], [4.76, 5.78, 2.07], [10.24, 5.44, 0.1], [8.79, 8.47, 6.76], [5.51, 9.87, 0.56], [7.15, 6.03, 5.68], [9.31, 3.11, 0.32], [0.77, 2.31, 2.62], [7.46, 1.95, 1.69], [5.65, 2.31, 5.58], [1.2, 5.06, 8.77]], "Na": [[8.53, 9.11, 9.84], [8.02, 8.7, 3.85], [2.41, 4.32, 1.24], [5.88, 4.04, 0.34], [4.11, 4.65, 4.51], [1.99, 9.6, 8.96], [7.48, 1.71, 8.69]], "O": [[2.82, 0.49, 7.13], [6.45, 3.71, 8.69], [0.47, 4.31, 7.93], [5.36, 8.5, 0.38], [1.35, 10.44, 2.02], [3.24, 0.6, 0.83], [9.94, 9.28, 0.96], [4.58, 1.36, 5.76], [1.64, 2.18, 1.59], [4.97, 0.8, 8.03], [5.77, 2.78, 4.23], [8.88, 1.52, 4.52], [0.6, 10.58, 7.35], [7.59, 10.14, 5.48], [4.0, 7.06, 9.55], [7.12, 5.15, 6.77], [7.61, 7.62, 0.73], [9.43, 4.44, 0.61], [4.25, 9.33, 9.02], [4.38, 4.54, 2.23], [5.25, 10.45, 1.73], [7.97, 0.93, 2.41], [9.67, 6.69, 0.07], [4.18, 6.81, 2.86], [10.11, 1.9, 2.53], [2.39, 5.65, 8.29], [5.77, 6.18, 1.18], [7.62, 7.75, 7.02], [6.23, 2.46, 1.92], [10.31, 2.5, 10.27], [8.09, 2.5, 0.57], [1.14, 0.63, 10.33], [8.25, 6.22, 4.95], [4.77, 8.43, 4.47], [0.85, 5.25, 10.06], [3.86, 4.54, 9.98], [9.14, 9.39, 7.71], [4.2, 1.65, 2.81], [9.68, 0.54, 9.12], [5.34, 8.28, 6.74], [2.47, 3.79, 5.76], [6.22, 7.93, 8.9], [10.58, 6.36, 4.36], [6.96, 1.92, 6.14], [9.03, 1.06, 6.94], [9.79, 10.24, 3.3], [10.56, 3.75, 5.69], [5.88, 0.05, 10.06], [5.24, 3.54, 6.41], [0.87, 5.89, 2.06], [5.92, 6.52, 5.23], [4.85, 5.5, 7.82], [6.19, 8.06, 2.61], [0.63, 8.28, 2.91], [9.18, 6.98, 2.4], [9.58, 8.05, 5.74], [10.0, 5.9, 6.61], [1.27, 3.04, 3.71], [1.19, 1.57, 5.68]], "P": [[1.3, 3.07, 5.25], [8.08, 0.92, 5.7], [0.08, 9.62, 2.2], [5.96, 4.37, 7.47], [0.07, 6.79, 2.91], [3.79, 5.64, 9.0]]}}, "density": {"method": "The volume that VASP's r²SCAN+rVV10 gave after the learned potential's quench.", "known_error": "It was 4% from the measured density (root mean square) in 45 oxide glasses and dense films.", "g_per_cm3": 2.2}, "thermal_conductivity": {"method": "Calculated by the harmonic theory of Allen and Feldman, in r²SCAN+rVV10 without spin, by our plane-wave PAW DFT code. That relaxed the cell's atoms again at its volume, to 0.003 eV/Å, and found its force constants by perturbation theory, at 500 eV and Γ. They were interpolated to 4×4×4 wavevectors, with the long-ranged forces of the Born charges. A mode's diffusivity sums its couplings to the others by the heat flux, and we gave that sum's delta function a Gaussian's standard deviation of 1.8 meV, which is four spacings of the lower half of the modes. The modes have Bose–Einstein statistics, and the structure is frozen at every temperature. Anharmonicity, the long free paths of sound waves, any electrons' heat and a film's interfaces are left out.", "known_error": "It usually reads low, and it failed its check on films. For about 55 bulk oxide glasses at room temperature, it gave a median 0.8 of the measured value, and 0.65 to 1.1 for eight in ten. About a quarter of those were measured as diffusivities, which we multiplied by our own heat capacities. For 19 oxide and nitride films the median was 0.8 too, but that range was 0.5 to 1.6, and it predicted the changes between one laboratory's films no better than assuming none. In–Zn and In–Ga–Zn oxides read 0.45 to 0.75, and no oxide of Hf or Zr could be checked. Other temperatures are nearly unchecked, and the cold values can be much lower still, as Si₃N₄'s was at 100 K.", "at_300_k_w_per_m_k": 0.685, "along_x_y_and_z_at_300_k_w_per_m_k": [0.676, 0.587, 0.794], "by_temperature_w_per_m_k": {"100 K": 0.322, "150 K": 0.442, "200 K": 0.538, "250 K": 0.618, "300 K": 0.685, "400 K": 0.79, "500 K": 0.865, "600 K": 0.918}}, "dielectric_response": {"method": "Perturbation theory in r²SCAN+rVV10 by our DFT code, on a shifted 2×2×2 mesh, with the ions' part from the harmonic modes at Γ. One soft mode can dominate that part in a cell.", "known_error": "These weren't themselves checked against measurements. In 356 oxide cells both constants were a median 2% above those of a method in VASP, whose static constant erred by about 25% against measured oxides. That one was 1.6 to 1.8 times too high for five of nine films with much La or Zr, and only 0.4 to 0.6 of the four highest measured constants, those of Nb₂O₅, SrTa₂O₆, LaLuO₃ and a bismuth borate.", "electronic_dielectric_constant": 2.24, "static_dielectric_constant": 4.68, "mean_born_charges_e": {"B": 2.32, "Na": 1.1, "O": -1.54, "P": 3.44}}, "run_times": ["r²SCAN+rVV10 relaxation, perturbation theory with a field and Allen–Feldman sums in our DFT code (99 atoms): 363 s on 16 vCPUs (AMD EPYC)."]}